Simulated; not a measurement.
{"formula": "UH8C14O6", "space_group": "C2/m", "property": "surface energy and band edges", "of": {"face": "(1 1 -1)", "termination": "H (out of H2C2), with O at 0.19 Å, H at 0.78 Å, C at 1.04 Å, HC2 (out of H2C2) at 1.44 Å and C at 1.91 Å beneath it as cut"}, "method": {"name": "r²SCAN+rVV10 on a slab, with HSE06 for the band edges that are marked so", "program": "dft", "known_error": "In our tests on ten faces, ionisation energies were on average 0.4 eV off in HSE06 and 0.8 in r²SCAN, and up to 1.1 and 1.7 too low (MgO), and seven faces' affinities 0.3 and 0.4 eV off on average, and up to 0.9 and 1.2; the surface energy is untested."}, "notes": ["Layers, chains or molecules can stay where the learned potential left them, with forces under the limit, so the outer atoms' moves are unsure.", "The cut isn't flat, but goes round some atoms.", "The cut breaks 2.9 U–O (2.30 Å) bonds per nm², for the two new faces together.", "The slab is bare and stoichiometric. A learned potential (PET-OMat) chose its cut and starting positions, from which r²SCAN+rVV10 relaxed it, with its middle held. A reconstruction may have been missed.", "The remaining notes are on the crystal's structure and ground state.", "The gap in r²SCAN+rVV10 is typically 20 to 30% too narrow, by our tests.", "With spin–orbit coupling a gap in r²SCAN+rVV10 is usually too narrow, so it needn't be nearer the real one than the gap without."], "values": {"surface_energy_J_per_m2": 0.44, "ionisation_energy_eV": 6.79, "electron_affinity_eV": 5.14, "ionisation_energy_hse06_eV": 7.14, "electron_affinity_hse06_eV": 4.4, "gap_at_face_eV": 1.66, "tensile_surface_stress_averaged_over_directions_N_per_m": 0.1, "outer_atoms_move_out_from_slab_middle_A": {"H": -0.31}}, "structure": {"cell": {"a": 8.88, "b": 14.51, "c": 5.223, "beta": 106.78}, "sites": [["U", "2a", 0, 0, 0], ["H", "8j", 0.1308, 0.2664, 0.2139], ["H", "8j", 0.1335, 0.4342, 0.2147], ["C", "4h", 0, 0.1537, 0.5], ["C", "4h", 0, 0.255, 0.5], ["C", "4h", 0, 0.4491, 0.5], ["C", "8j", 0.0733, 0.3039, 0.3386], ["C", "8j", 0.0741, 0.3991, 0.3404], ["O", "4i", 0.202, 0, 0.0113], ["O", "8j", 0.0475, 0.1115, 0.3253]], "relaxed_in": "r²SCAN+rVV10", "starting_structure": "a measured one from the Crystallography Open Database", "slab": {"atoms": 145, "thickness_A": 23.6, "surface_cell": {"a": 8.51, "b": 9.29, "gamma": 120.1}}}, "ground_state": {"method": "r²SCAN+rVV10", "program": "dft", "energy_above_hull_meV_per_atom": 191, "magnetic_order": "none"}, "notes_on_the_results": {"notes": ["The band edges in HSE06 rest on its gap for the crystal, of 2.74 eV. Spin–orbit coupling, which is left out, may narrow this gap, as it does those of UO₃'s forms by 0.4 to 1.0 eV (Wei et al., 2025). Without it, HSE06's gaps for four of those are 0.3 to 1.3 eV wider than the measured ones.", "The values leave out spin–orbit coupling, which takes the crystal's gap from 1.66 to 1.50 eV, and can move both band edges."]}, "run_times": {"this_property": ["The learned potential PET-OMat, first guess at the structure, which DFT may not use (29 atoms): 22 s on 4 vCPUs (AMD EPYC).", "The learned potential PET-OMat, screening and relaxations of candidate slabs, 4 runs: from 3.9 min (at most 128 atoms, 1 face) to 20 min (at most 128 atoms, 13 faces) on 16 vCPUs (AMD EPYC), summing to 39 min.", "r²SCAN+rVV10 relaxation in a fixed cell, 6 runs (cell with vacuum): from 60 s (87 atoms, 8 k-points, 6 steps) to 2.4 min (145 atoms, 4 k-points, 14 steps) on 16 vCPUs (AMD EPYC), summing to 9.3 min.", "r²SCAN+rVV10 single point, 12 runs: from 7 s (29 atoms, 48 k-points) to 51 s (145 atoms, 8 k-points, cell with vacuum) on 16 vCPUs (AMD EPYC), summing to 5.1 min.", "r²SCAN+rVV10 single point with band energies, 4 runs: from 8 s (29 atoms, 36 k-points, bands at 1 k-point) to 88 s (145 atoms, 8 k-points, bands at 18 k-points, cell with vacuum) on 16 vCPUs (AMD EPYC), summing to 4.0 min.", "r²SCAN+rVV10 single point with band energies (29 atoms, 24 k-points, bands at 1 k-point): 14 s on 4 vCPUs (AMD EPYC).", "HSE06 single point with band energies (29 atoms, 36 k-points, bands at 3 k-points): 2.3 min on 16 vCPUs (AMD EPYC).", "HSE06 single point, 3 runs (87 atoms, cell with vacuum): from 10 min (3 k-points) to 61 min (4 k-points) on 16 vCPUs (AMD EPYC), summing to 1.9 h.", "Together these used 46 vCPU-hours.", "These runs were for 3 cuts of its faces together."]}}